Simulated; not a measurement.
{"formula": "Y3Pd12Sn", "space_group": "P4/mmm", "property": "optical response and colour of a metal", "method": {"name": "r²SCAN", "program": "dft", "known_error": "In our tests on 21 metals, its reflectance near 633 nm missed the measured one by 4 percentage points in the median, but by 19 to 28 in copper, TiN and AuAl₂, and in an earlier test by 38 in VN."}, "notes": ["The spectrum is that of independent particles, without local fields or spin–orbit coupling. The free electrons' damping isn't calculated, but taken as 0.1 eV. The transitions between bands are smeared by 0.1 eV, and their lifetimes, which would smooth peaks and dips, are left out.", "A reflectance is a flat surface's at normal incidence, and the colour is that of its mirror reflection in daylight. They and ε are means over polarisations. The film is free-standing and has that mean ε, and the sunlight is AM1.5G. The sphere is far smaller than the wavelength, and a value for a range is a mean over photon energy.", "The lowest plasmon is taken as the first energy at which ε₁ rises through zero with an ε₂ under 2, or under 5 if that zero is sharp. The strongest peak of energy loss can lie far higher. Over 8 eV ε₁ often grazes zero, so the plasmon can be many eV wide, and another zero could have counted. Its energy hasn't been tested against measurement."], "structure": {"cell": {"a": 4.082, "c": 16.217}, "sites": [["Y", "1a", 0, 0, 0], ["Y", "2g", 0, 0, 0.2526], ["Pd", "1c", 0.5, 0.5, 0], ["Pd", "1d", 0.5, 0.5, 0.5], ["Pd", "2h", 0.5, 0.5, 0.2548], ["Pd", "4i", 0, 0.5, 0.1268], ["Pd", "4i", 0, 0.5, 0.3815], ["Sn", "1b", 0, 0, 0.5]], "relaxed_in": "r²SCAN", "starting_structure": "a calculated one from the Alexandria database"}, "values": {"unscreened_plasma_energy_of_free_electrons_eV": 3.43, "least_unscreened_plasma_energy_over_polarisations_eV": 2.97, "polarisation_of_plasmon_and_onset": "across c", "lowest_plasmon_eV": 9.48, "interband_onset_eV": null, "reflectance_percent": {"450 nm": 57, "550 nm": 51, "633 nm": 50, "650 nm": 51}, "permittivity_at_633_nm": {"ε1": 6.5, "ε2": 20}, "interband_ε2": {"0.5 eV": 39, "0.75 eV": 32, "1 eV": 19, "1.25 eV": 15, "1.5 eV": 21, "2 eV": 20, "3 eV": 18, "5 eV": 9.5}, "colour_CIELAB": {"L*": 76, "a*": 2, "b*": -6, "C*": 6}, "sunlight_absorbed_by_an_opaque_piece_percent": 47, "daylight_through_a_10_nm_film_percent": 21, "width_of_hyperbolic_range_eV": 0.0, "absorption_of_a_small_sphere_in_water_um2_per_um3": {"400 to 700 nm": 11, "700 to 1350 nm": 5.3}, "mean_interband_ε2_from_800_to_2500_nm": 23}, "ground_state": {"method": "r²SCAN", "program": "dft", "energy_above_hull_meV_per_atom": 4, "magnetic_order": "none"}, "notes_on_the_results": {"notes": ["The free electrons' plasma energy is 3.43 eV (3.6 across c and 3.0 along c). The plasmon is given for light polarised across c, where the crystal conducts best. That polarisation's ε₁ first rises through zero at 0.94 eV, but with an ε₂ of 19 that is too damped to count as a plasmon. The lowest zero that is sharp, or has little loss, is the plasmon at 9.48 eV.", "Up to 8 eV, the mean ε₂ of the transitions between bands has local peaks of 24 at 2.7 eV and 11 at 4.3 eV. For light polarised across c, the ε₂ of the transitions between bands is already over 1 at 0.3 eV, the lowest energy that is looked at, so no onset is given. A clear window, in which it stays under 1 just above the plasmon, is looked for only where the plasmon lies under 5 eV.", "Between 0.5 and 5 eV, a small sphere of it in water absorbs with its most prominent peak at 3.78 eV, where its cross-section for each volume is 44 μm² per μm³ and ε is −1.6 + 8.2i for the polarisation that absorbs most. By 5 eV that cross-section has risen further, to 55. The sphere's plasmon needs ε₁ near −3.5 and a small ε₂.", "From 0.94 eV to 1.19 eV, ε₁ is negative for one polarisation and positive for another, and that is the widest of several such stretches. But to count as hyperbolic it has to be larger in size than ε₂ in both, and no such range is 0.05 eV wide. Within that stretch it comes nearest at 1.09 eV, where ε is 6.7 + 16i across c and −7.6 + 19i along c."]}, "run_times": {"this_property": ["r²SCAN single point with independent-particle optics (16 atoms, 256 k-points, 128-point k-mesh for the optics, 289 bands, k·p interpolation between the k-points): 4.9 min on 4 vCPUs (AMD EPYC)."]}}